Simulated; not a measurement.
{"formula": "AlAsO4", "space_group": "P3_121", "property": "refractive index and optical absorption", "method": {"name": "r²SCAN by independent particles, moved to HSE06's gap, without excitons, local fields, phonons or spin–orbit coupling", "program": "dft", "known_error": "In our tests on 54 crystals with direct gaps over 1.2 eV, it missed the refractive index measured below the gap by 3% on average, while Abbe numbers were about a quarter too high, and absorption near the edge was often only half the measured."}, "notes": ["The onsets share the error of HSE06's gap. In our tests on 19 crystals other than halides to which it gave over 6 eV, HSE06 missed the measured gap, mostly an edge of absorption, by 0.65 eV on average, and was usually too narrow.", "The remaining notes are on the crystal's structure and ground state.", "The gap in r²SCAN is typically 20 to 30% too narrow, by our tests."], "values": {"refractive_index_at_long_wavelengths": 1.59, "electronic_permittivity": 2.53, "refractive_index_at_589_nm": 1.61, "refractive_index_at_589_nm_by_polarisation": {"across c": 1.6, "along c": 1.61}, "birefringence_at_long_wavelengths": 0.008, "birefringence_at_589_nm": 0.008, "abbe_number": 65, "onset_of_direct_absorption_at_1_per_μm_eV": 7.04, "onset_above_band_gap_eV": 0.76, "onset_of_direct_absorption_at_10_per_μm_eV": 7.36, "direct_absorption_at_589_nm_per_μm": 0, "efficiency_of_an_ideal_solar_cell_0.5_μm_thick_by_direct_absorption_percent": 0.0}, "measured": ["Measured: refractive index 1.596 (trigonal, at 589.6 nm).", "Measured: refractive index 1.596 (alarsite, at 589 nm, in the basal plane).", "Measured: refractive index 1.608 (alarsite, at 589 nm, along c).", "Measured: refractive index 1.591 (at 589 nm, in the basal plane)."], "structure": {"cell": {"a": 5.035, "c": 11.265}, "sites": [["Al", "3a", 0.4576, 0, "1/3"], ["As", "3b", 0.4557, 0, "5/6"], ["O", "6c", 0.1087, 0.7019, 0.2809], ["O", "6c", 0.1178, 0.7138, 0.7866]], "relaxed_in": "r²SCAN", "starting_structure": "a measured one from the Crystallography Open Database"}, "ground_state": {"method": "r²SCAN", "program": "dft", "energy_above_hull_meV_per_atom": 0, "magnetic_order": "none"}, "notes_on_the_results": {"notes": ["Every transition is moved up by 1.27 eV, which makes the least direct gap 6.35 eV, as in HSE06. The band gap in HSE06 is 6.28 eV, and without phonons nothing is absorbed between the two.", "The transition across r²SCAN's least direct gap, at Γ, is forbidden or nearly so: its Kane energy 2|p|²/m is under 0.01 eV. The first transition at that point whose mean Kane energy is 1 eV or more lies 0.71 eV higher.", "Direct absorption that is under 1 per μm, but can still matter in a thick piece, begins at the least direct gap of 6.35 eV.", "The polarisations' onsets lie close together: their spread, from where one reaches 1 per μm to where all do, is 0.02 eV.", "Up to 13 eV, the mean ε₂, smoothed, has a peak of 2.0 at 8.6 eV."]}, "run_times": {"this_property": ["HSE06 single point with band energies (18 atoms, 36 k-points, bands at 1 k-point): 31 s on 16 vCPUs (AMD EPYC).", "r²SCAN single point with independent-particle optics, 2 runs (18 atoms, 72 k-points): 10 s (1 k-point for the optics, 34 empty bands) and 7.9 min (54 empty bands) on 4 vCPUs (AMD EPYC).", "Together these used 41 vCPU-minutes."]}}